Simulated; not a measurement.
{"formula": "Ag3Cl4F", "space_group": "Cc", "property": "effective masses", "method": {"name": "r²SCAN+rVV10 without spin–orbit coupling or phonons, as the bare bands' conductivity masses, averaged over each edge's carriers at 300 K", "program": "The DFT code and BoltzTraP2 26.3.1"}, "notes": ["A carrier's mass is the harmonic mean over directions.", "The distance to the next band is the least at one k-point, among the states within 0.1 eV of the edge.", "The moments are held in their order, which a real crystal may have lost at 300 K. Another order, even of nearly the same energy, can halve or double a heavy mass.", "The remaining notes are on the crystal's structure and ground state.", "r²SCAN+rVV10 can choose the wrong magnetic order, or give one to a crystal that really has none."], "caution": "Some of these results are doubtful; see the notes after them.", "structure": {"cell": {"a": 12.121, "b": 6.288, "c": 10.022, "beta": 114.62}, "sites": [["Ag", "4a", 0, 0.0048, 0], ["Ag", "4a", 0.1519, 0.5084, 0.7367], ["Ag", "4a", 0.2533, 0.0155, 0.4331], ["Cl", "4a", 0.0489, 0.1742, 0.2787], ["Cl", "4a", 0.1524, 0.2893, 0.987], ["Cl", "4a", 0.2489, 0.205, 0.6869], ["Cl", "4a", 0.453, 0.1358, 0.0785], ["F", "4a", 0.3159, 0.3215, 0.381]], "relaxed_in": "r²SCAN+rVV10", "starting_structure": "a calculated one from the Alexandria database"}, "values": {"electron_mass_mₑ": 8.3, "electron_masses_by_direction_mₑ": {"at 15° from the normal to the bc plane": 4.2, "along b": 15, "at 15° from c": 17}, "electron_density_of_states_mass_mₑ": 8.5, "effective_density_of_conduction_states_at_300_K_per_cm3": 6.2e+20, "distance_to_the_next_conduction_band_of_its_spin_eV": 0.0, "hole_mass_mₑ": 2.1, "hole_masses_by_direction_mₑ": {"at 6° from c": 1.3, "at 6° from the normal to the bc plane": 2.6, "along b": 3.2}, "hole_density_of_states_mass_mₑ": 2.9, "effective_density_of_valence_states_at_300_K_per_cm3": 1.3e+20, "distance_to_the_next_valence_band_of_its_spin_eV": 0.0}, "ground_state": {"method": "r²SCAN+rVV10", "program": "dft", "energy_above_hull_meV_per_atom": 43, "magnetic_order": "antiferromagnetic", "kind_of_order_is_decided_in_this_method": false}, "notes_on_the_results": {"notes": ["The gap of these bands, 0.11 eV, is well under HSE06's, 0.98, so their edges may be other states than the real ones, or have other shapes.", "The magnetic cell is twice as large as the crystal's primitive cell. That folds the bands, so the next band can be the same one, brought from another wavevector.", "The remaining notes are on the crystal's structure and ground state.", "The crystal's relaxation moved far from the starting structure.", "Started from a learned potential's guess instead, DFT relaxes the crystal into another form, with space group Cc and 20.99 Å³ per atom, which is 14 meV per atom lower.", "Another structure of this formula, one from Alexandria in space group Cc too but with its atoms arranged differently, lies 14 meV per atom below the crystal.", "In r²SCAN+rVV10, a gap as narrow as this crystal's is often half the real one, or less."], "on_the_method": {"known_error": "We have no test on magnets or on bands as narrow as its electrons', whose masses depend strongly on the functional, and whose real carriers often hop as small polarons."}}, "run_times": {"this_property": ["r²SCAN+rVV10 single point with band energies, 10 runs (32 atoms, 120 k-points, spin-polarised): from 2.0 min (bands at 112 k-points) to 9.3 min (bands at 128 k-points) on 16 vCPUs, summing to 54 min.", "BoltzTraP2, band interpolation and Boltzmann transport (32 atoms, 24 bands, 494 irreducible k-points): 20 s on 4 vCPUs (Intel Xeon).", "Together these used 14 vCPU-hours."]}}